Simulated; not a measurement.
{"formula": "LaAuZnGe2", "space_group": "I-4m2", "property": "plasma frequency and Fermi velocity", "method": {"name": "r²SCAN", "program": "The DFT code and BoltzTraP2 26.3.1", "known_error": "In our tests on 28 metals, its plasma frequencies missed the measured ones by 13% in the median and were mostly too high, most of all in the magnets Fe and FeSn, at 1.7 and 2.6 times the measured."}, "notes": ["BoltzTraP2 interpolated the bands from 3562 irreducible k-points. The sums over the Fermi surface are at 300 K, without spin–orbit coupling. The plasma frequency is Drude's, unscreened. All electrons are taken to have one mean free path λ, which isn't calculated. Correlations that make electrons heavier are left out."], "structure": {"cell": {"a": 4.404, "c": 10.474}, "sites": [["La", "2a", 0, 0, 0], ["Au", "2c", 0, 0.5, 0.25], ["Zn", "2d", 0, 0.5, 0.75], ["Ge", "4e", 0, 0, 0.382]], "relaxed_in": "r²SCAN", "starting_structure": "a calculated one from the Alexandria database"}, "values": {"plasma_frequency_eV": 3.67, "rms_fermi_velocity_1e5_m_per_s": 6.43, "resistivity_times_mean_free_path_1e-16_ohm_m2": 25.5, "lowest_plasma_frequency_eV": 3.19, "highest_plasma_frequency_eV": 3.89, "resistivity_times_mean_free_path_along_best_axis_1e-16_ohm_m2": 23.6, "resistivity_times_mean_free_path_along_worst_axis_1e-16_ohm_m2": 30.4}, "ground_state": {"method": "r²SCAN", "program": "dft", "energy_above_hull_meV_per_atom": 27, "magnetic_order": "none"}, "notes_on_the_results": {"notes": ["The plasma frequency is 3.89 eV in the ab plane and 3.19 along c, with a root mean square of 3.67. On their own k-mesh, these sums have 0.25 states per eV and atom at the Fermi level.", "The resistivity times λ is 23.6 × 10⁻¹⁶ Ω m² in the ab plane and 30.4 along c, with a harmonic mean of 25.5."]}, "run_times": {"this_property": ["r²SCAN single point with band energies, 6 runs (5 atoms, 512 k-points): from 20 s (bands at 89 k-points) to 40 s (bands at 320 k-points) on 4 vCPUs (AMD EPYC), summing to 3.3 min.", "r²SCAN single point with band energies, 4 runs (5 atoms, 512 k-points): from 13 s (bands at 444 k-points) to 27 s (bands at 1,781 k-points) on 16 vCPUs (AMD EPYC), summing to 77 s.", "BoltzTraP2, band interpolation and Boltzmann transport, 4 runs (5 atoms): from 8 s (3 bands, 89 irreducible k-points) to 16 s (4 bands, 1,224 irreducible k-points) on 4 vCPUs (AMD EPYC), summing to 42 s.", "BoltzTraP2, band interpolation and Boltzmann transport (5 atoms, 4 bands, 3,562 irreducible k-points): 63 s on 32 vCPUs (AMD EPYC).", "Together these used 70 vCPU-minutes."]}}